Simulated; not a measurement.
{"formula": "Zr2ZnAl", "space_group": "P4/mmm", "property": "orbital make-up of the electronic states", "method": {"name": "r²SCAN, with Löwdin's projections of the states", "program": "our DFT code", "known_error": "In our tests on 61 crystals, our DFT code and VASP agreed within 0.05 eV on a centre and 1 point on a share nine times in ten, but another choice of orbitals often changes a share by 10 to 60% of itself, and typically moves a centre by 0.1 eV, or by 0.3 for an early metal's d and 0.7 for a metal's p."}, "notes": ["Our DFT code projects the states on free atoms' orbitals, made orthogonal by Löwdin's method, and our own script averages over energy, so counts and shares are approximate.", "A shell's centre is the mean energy of the middle 80% of its filled states, over all its element's atoms, and its marks are the means around their 10% and 90% points. Its count includes its share of the bonds, so a formally empty shell has one too.", "In our tests against measurement (in arXiv:1505.05245 and arXiv:2007.11150), r²SCAN put the d states of Zn and Cd 1.6 to 3.2 eV too high.", "Energies are from the Fermi level, and states are counted down to −17 eV. A shell may have gaps between its marks, so its centre is a mean and needn't be a level. Weight in a distant band can pull a mark far out, and the centre too.", "Densities of states are of both spins, and are converged to about 5%, except beside narrow peaks and in dips. Those at the Fermi level are averaged over about 0.1 eV, so beside a steep edge they take in its tail.", "The rest of the states lies in shells that aren't named, such as most elements' outer s, or in no orbital, as between the atoms. Most metals' empty p shells aren't projected on, so their neighbours' counts and shares take in part of that weight."], "structure": {"cell": {"a": 4.331, "c": 4.012}, "sites": [["Zr", "2e", 0, 0.5, 0.5], ["Zn", "1a", 0, 0, 0], ["Al", "1c", 0.5, 0.5, 0]], "relaxed_in": "r²SCAN", "starting_structure": "a guess, made by putting other elements into a known structure and scaling its cell"}, "values": {"filled_shells": {"Zr 4d": {"electrons_per_atom": 3.3, "centre_eV": -1.71, "lower_mark_eV": -4.7, "upper_mark_eV": -0.3}, "Zn 3d": {"electrons_per_atom": 9.9, "centre_eV": -7.21, "lower_mark_eV": -7.3, "upper_mark_eV": -7.1}, "Al 3p": {"electrons_per_atom": 2.5, "centre_eV": -2.48, "lower_mark_eV": -5.5, "upper_mark_eV": -0.8}}, "states_at_the_fermi_level_per_eV_per_atom": 0.82, "mean_states_per_eV_per_atom_in_ranges_from_the_fermi_level": {"−1.5 to 0 eV": 0.78, "−0.3 to 0 eV": 0.65, "0 to 0.3 eV": 0.7, "0 to 1.5 eV": 0.56}, "shares_at_the_fermi_level_percent": {"Zr 4d": 76, "Al 3p": 10, "the rest": 13}, "states_at_the_fermi_level_per_eV_per_atom_of_its_element": {"Zr 4d": 1.25, "Zn 3d": 0.014, "Al 3p": 0.33}}, "ground_state": {"method": "r²SCAN", "program": "our DFT code", "energy_above_hull_meV_per_atom": 72, "magnetic_order": "none"}, "notes_on_the_results": {"notes": ["Within 1.5 eV of the Fermi level the density of states, per eV and atom and averaged over about 0.1 eV, is highest (1.14) at −0.85 eV. It stays above half of that from −2.53 to +0.42 eV, which reaches beyond those 1.5 eV. Within 1.5 eV of the Fermi level it is lowest (0.43) at +0.90 eV."]}, "run_times": {"this_property": ["Our DFT code, r²SCAN single point with density of states (4 atoms, 576 k-points, 3,600-point k-mesh for the density of states): 26 s on 4 vCPUs (Intel Xeon)."]}}